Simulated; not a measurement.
{"formula": "Ni2Pt6Zn", "space_group": "P4_2/mnm", "property": "relaxed structure and formation energy", "method": {"name": "r²SCAN", "program": "our DFT code", "known_error": "On magnetic metals in our tests, it missed measured formation enthalpies by 0.08 eV per atom and volumes by 2% on average. Its competing phases and elements may have used any of our builds. Put on one zero, their energies agreed within 0.13 meV per atom in nine of ten, but about one magnetic run in fifty ended in another state."}, "notes": ["A learned potential took the relaxation's first steps, and DFT finished it. No distortion of lower symmetry was looked for, except any that an order of spins or orbitals brings, so the crystal may be unstable against one.", "The values with spin–orbit coupling rest on a further run, with no atom moved and the spins started along c. All the others leave it out. In our tests on six compounds, our DFT code and VASP differed by 0.01 eV per atom on average in the coupling's effect on the formation energy.", "The hull is built from a list of measured and predicted phases of these elements, in the same method. Most of those were relaxed by a learned potential and then loosely by DFT, which in a few left the potential's cell as it was.", "In our tests the cohesive energies of 22 transition metals missed by 0.4 eV per atom on average, and a compound carries its elements' errors in proportion.", "The states at the Fermi level are averaged over about 0.1 eV.", "A label such as Pt1 counts that element's sites, in the structure's order.", "The formation energy is relative to ferromagnetic fcc Ni, fcc Pt and hcp Zn.", "Our list of phases has no other structure of this formula, so none was compared.", "r²SCAN can give a metal moments that are too large, or that the real one lacks, and can choose the wrong order."], "values": {"formation_energy_eV_per_atom": -0.212, "energy_above_hull_meV_per_atom": 22, "cohesive_energy_eV_per_atom": 5.2, "band_gap_eV": 0.0, "states_at_fermi_level_per_eV_per_atom": 0.71, "unenhanced_sommerfeld_coefficient_mJ_per_K2_per_mol_of_atoms": 1.68, "density_g_per_cm3": 17.7, "volume_Å3_per_atom": 14.11, "magnetic_order": "ferromagnetic", "kind_of_order_is_decided_in_this_method": true, "net_moment_μB_per_formula_unit": 2.62, "formation_energy_with_spin_orbit_eV_per_atom": -0.197, "band_gap_with_spin_orbit_eV": 0.0, "states_at_fermi_level_with_spin_orbit_per_eV_per_atom": 0.74, "dimensions_of_bonding": 3, "is_polar": false, "nearest_neighbours_Å": {"Pt–Zn": 2.62, "Ni–Pt": 2.66}, "neighbours": {"Ni": "10 Pt at 2.66 to 2.76 Å and 2 Zn at 2.77 Å [cuboctahedron]", "Pt1": "2 Zn at 2.62 Å, 4 Ni (2 at 2.66 and 2 at 2.76 Å) and 6 Pt (4 at 2.71 and 2 at 2.77 Å) [cuboctahedron]", "Pt2": "1 Zn at 2.64 Å, 3 Ni (2 at 2.67 and 1 at 2.68 Å) and 8 Pt at 2.71 to 2.82 Å [cuboctahedron]", "Zn": "8 Pt (4 at 2.62 and 4 at 2.64 Å) and 4 Ni at 2.77 Å [cuboctahedron]"}, "shortest_distances_of_other_pairs_Å": {"Ni–Ni": 3.88, "Zn–Zn": 3.88}, "lowest_mixture_of_other_formulas": [{"formula": "NiPt2", "space_group": "I4/mmm", "share_of_atoms": 0.667, "formation_energy_eV_per_atom": -0.125, "structure_is_from": "Alexandria"}, {"formula": "Pt3Zn", "space_group": "Pm-3m", "share_of_atoms": 0.222, "formation_energy_eV_per_atom": -0.364, "structure_is_from": "the Materials Project"}, {"formula": "PtZn", "space_group": "P4/mmm", "share_of_atoms": 0.111, "formation_energy_eV_per_atom": -0.632, "structure_is_from": "the Materials Project"}], "energy_above_that_mixture_meV_per_atom": 22}, "structure": {"cell": {"a": 8.095, "c": 3.876}, "sites": [["Ni", "4f", 0.3266, 0.3266, 0], ["Pt", "4g", 0.3456, 0.6544, 0], ["Pt", "8i", 0.0045, 0.6741, 0], ["Zn", "2a", 0, 0, 0]], "relaxed_in": "r²SCAN", "before_relaxation": {"source": "a calculated one from the Alexandria database", "space_group": "P4_2/mnm", "cell": {"a": 8.153, "c": 3.918}, "sites": [["Ni", "4f", 0.3276, 0.3276, 0], ["Pt", "4g", 0.3433, 0.6567, 0], ["Pt", "8i", 0.0044, 0.674, 0], ["Zn", "2a", 0, 0, 0]]}}, "run_times": {"relaxation_and_ground_state": ["The learned potential PET-OMat, first guess at the structure, which DFT may not use (18 atoms): 11 s on 4 vCPUs (AMD EPYC).", "Our DFT code, r²SCAN single point, 6 runs (18 atoms): from 26 s (126 k-points, light settings) to 63 s (160 k-points, spin-polarised, light settings) on 4 vCPUs (Intel Xeon), summing to 4.6 min.", "Our DFT code, r²SCAN single point, 15 runs (spin-polarised): from 15 s (18 atoms, 180 k-points, light settings) to 6.0 min (72 atoms, 40 k-points, light settings) on 16 vCPUs (Intel Xeon), summing to 17 min.", "Our DFT code, r²SCAN relaxation, 2 runs (spin-polarised): 29 s (18 atoms, 160 k-points, 5 steps) and 75 s (36 atoms, 80 k-points, 4 steps) on 16 vCPUs (Intel Xeon).", "Our DFT code, r²SCAN single point with band energies (18 atoms, 324 k-points, bands at 109 k-points, spin-polarised): 31 s on 16 vCPUs (AMD EPYC).", "Our DFT code, r²SCAN single point with density of states (18 atoms, 108 k-points, 864-point k-mesh for the density of states, spin-polarised): 43 s on 16 vCPUs (Intel Xeon).", "Our DFT code, r²SCAN+SOC single point with density of states (18 atoms, 108 k-points, 864-point k-mesh for the density of states): 2.7 min on 16 vCPUs (Intel Xeon).", "Together these used 6.5 vCPU-hours."]}}